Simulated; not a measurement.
{"formula": "CuCo2FeCr8S16", "space_group": "R3m", "property": "electric field gradients and quadrupole couplings", "method": {"name": "r²SCAN", "program": "dft", "known_error": "In our tests on 74 crystals, none a known magnet or with a U, 83 quadrupole couplings lay typically 10% from the measured ones, but small ones can be far off, and in four salts with nearly degenerate d orbitals Fe's Mössbauer splittings were mostly 1.6 to 3 times too large."}, "notes": ["The gradients are for atoms at rest. Vzz is the tensor's principal value of largest size. A coupling is the size of eQVzz/h, for the isotope's tabulated quadrupole moment Q (Stone, IAEA, INDC(NDS)-0833, 2021). A site's number counts its element's sites in the structure's order.", "The gradients are those of the magnetic state, whose order, uneven filling of the orbitals or slight distortion can give a site a gradient or an asymmetry that the structure's symmetry forbids. Where it makes a site's atoms differ, the largest is given. An NQR line leaves out the hyperfine field of that order, which would split it.", "The remaining notes are on the crystal's structure and ground state.", "r²SCAN's large moments can open a gap in a chalcogenide or pnictide of Fe, Co or Ni that is really a metal, as FeSe is, though a real gap may also be over twice as wide.", "r²SCAN can choose the wrong magnetic order, or give one to a crystal that really has none."], "values": {"sites": {"Cu": {"Vzz_1e21_V_per_m2": 0.37, "asymmetry": 0.0, "Vzz_axis": "along c (towards a neighbouring S)", "isotope": "63Cu", "quadrupole_coupling_size_MHz": 1.95, "highest_NQR_line_MHz": 0.975}, "Co1": {"Vzz_1e21_V_per_m2": -0.52, "asymmetry": 0.0, "isotope": "59Co", "quadrupole_coupling_size_MHz": 5.26, "highest_NQR_line_MHz": 1.13}, "Co2": {"Vzz_1e21_V_per_m2": 0.53, "asymmetry": 0.0, "isotope": "59Co", "quadrupole_coupling_size_MHz": 5.39, "highest_NQR_line_MHz": 1.16}, "Fe": {"Vzz_1e21_V_per_m2": -1.22, "asymmetry": 0.0}, "Cr1": {"Vzz_1e21_V_per_m2": -0.65, "asymmetry": 0.0, "isotope": "53Cr", "quadrupole_coupling_size_MHz": 2.34, "highest_NQR_line_MHz": 1.17}, "Cr2": {"Vzz_1e21_V_per_m2": -0.64, "asymmetry": 0.0, "isotope": "53Cr", "quadrupole_coupling_size_MHz": 2.31, "highest_NQR_line_MHz": 1.16}, "Cr3": {"Vzz_1e21_V_per_m2": 1.44, "asymmetry": 0.49, "isotope": "53Cr", "quadrupole_coupling_size_MHz": 5.24, "highest_NQR_line_MHz": 2.72}, "Cr4": {"Vzz_1e21_V_per_m2": -1.56, "asymmetry": 0.25, "isotope": "53Cr", "quadrupole_coupling_size_MHz": 5.66, "highest_NQR_line_MHz": 2.86}, "S1": {"Vzz_1e21_V_per_m2": 1.72, "asymmetry": 0.0, "isotope": "33S", "quadrupole_coupling_size_MHz": 2.89, "highest_NQR_line_MHz": 1.45}, "S2": {"Vzz_1e21_V_per_m2": 1.85, "asymmetry": 0.0, "isotope": "33S", "quadrupole_coupling_size_MHz": 3.11, "highest_NQR_line_MHz": 1.55}, "S3": {"Vzz_1e21_V_per_m2": 2.28, "asymmetry": 0.0, "isotope": "33S", "quadrupole_coupling_size_MHz": 3.83, "highest_NQR_line_MHz": 1.92}, "S4": {"Vzz_1e21_V_per_m2": 1.16, "asymmetry": 0.0, "isotope": "33S", "quadrupole_coupling_size_MHz": 1.94, "highest_NQR_line_MHz": 0.972}, "S5": {"Vzz_1e21_V_per_m2": 2.25, "asymmetry": 0.12, "isotope": "33S", "quadrupole_coupling_size_MHz": 3.78, "highest_NQR_line_MHz": 1.89}, "S6": {"Vzz_1e21_V_per_m2": 1.93, "asymmetry": 0.17, "isotope": "33S", "quadrupole_coupling_size_MHz": 3.24, "highest_NQR_line_MHz": 1.63}, "S7": {"Vzz_1e21_V_per_m2": 1.89, "asymmetry": 0.5, "isotope": "33S", "quadrupole_coupling_size_MHz": 3.16, "highest_NQR_line_MHz": 1.65}, "S8": {"Vzz_1e21_V_per_m2": 1.16, "asymmetry": 0.7, "isotope": "33S", "quadrupole_coupling_size_MHz": 1.95, "highest_NQR_line_MHz": 1.05}}}, "structure": {"cell": {"a": 7.004, "c": 34.322}, "sites": [["Cu", "3a", 0, 0, -0.0001], ["Co", "3a", 0, 0, 0.1248], ["Co", "3a", 0, 0, 0.5], ["Fe", "3a", 0, 0, 0.6251], ["Cr", "3a", 0, 0, 0.3142], ["Cr", "3a", 0, 0, 0.812], ["Cr", "9b", 0.165, 0.835, 0.3957], ["Cr", "9b", 0.1655, 0.8345, 0.8955], ["S", "3a", 0, 0, 0.1913], ["S", "3a", 0, 0, 0.4336], ["S", "3a", 0, 0, 0.6913], ["S", "3a", 0, 0, 0.9333], ["S", "9b", 0.1564, 0.8436, 0.2696], ["S", "9b", 0.1562, 0.8438, 0.7695], ["S", "9b", 0.1776, 0.8224, 0.5221], ["S", "9b", 0.1772, 0.8228, 0.0224]], "relaxed_in": "r²SCAN", "starting_structure": "a calculated one from the Alexandria database"}, "ground_state": {"method": "r²SCAN", "program": "dft", "energy_above_hull_meV_per_atom": 4, "magnetic_order": "ferrimagnetic"}, "notes_on_the_results": {"notes": ["By Löwdin's projections, Cu's d orbitals hold 9.73 electrons, and dxy + dx²−y² − (dxz + dyz)/2 − dz² is +0.01, with z along the axis of Vzz. These counts move charge from anions to cations, so they compare only between sites with like neighbours, and to about 0.03 electron. A positive imbalance makes Vzz more positive, but uneven p orbitals, which aren't counted, often outweigh it."]}, "run_times": {"this_property": ["r²SCAN single point with electric field gradients (28 atoms, 98 k-points, spin-polarised): 89 s on 16 vCPUs (AMD EPYC).", "r²SCAN single point (28 atoms, 98 k-points, spin-polarised): 93 s on 16 vCPUs (AMD EPYC).", "Together these used 49 vCPU-minutes."]}}